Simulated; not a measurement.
{"formula": "Y2TiRuSi2", "space_group": "P-4m2", "property": "plasma frequency and Fermi velocity", "method": {"name": "r²SCAN", "program": "The DFT code and BoltzTraP2 26.3.1", "known_error": "In our tests on 28 metals, its plasma frequencies missed the measured ones by 13% in the median and were mostly too high, most of all in the magnets Fe and FeSn, at 1.7 and 2.6 times the measured."}, "notes": ["BoltzTraP2 interpolated the bands from 175 irreducible k-points. The sums over the Fermi surface are at 300 K, without spin–orbit coupling. The plasma frequency is Drude's, unscreened. All electrons are taken to have one mean free path λ, which isn't calculated. Correlations that make electrons heavier are left out.", "These are the figures of the magnetic order that is given, and can change much with that order."], "caution": "The crystal's structure or ground state is in some doubt; see the notes after the results.", "structure": {"cell": {"a": 3.944, "c": 7.465}, "sites": [["Y", "2g", 0, 0.5, 0.3462], ["Ti", "1a", 0, 0, 0], ["Ru", "1b", 0.5, 0.5, 0], ["Si", "2g", 0, 0.5, 0.7782]], "relaxed_in": "r²SCAN", "starting_structure": "a calculated one from the Open Quantum Materials Database"}, "values": {"plasma_frequency_eV": 3.14, "rms_fermi_velocity_1e5_m_per_s": 3.81, "resistivity_times_mean_free_path_1e-16_ohm_m2": 19.7, "lowest_plasma_frequency_eV": 2.39, "highest_plasma_frequency_eV": 3.45, "resistivity_times_mean_free_path_along_best_axis_1e-16_ohm_m2": 16.8, "resistivity_times_mean_free_path_along_worst_axis_1e-16_ohm_m2": 30.5, "spin_polarisation_of_current_percent": 32}, "ground_state": {"method": "r²SCAN", "program": "dft", "energy_above_hull_meV_per_atom": 64, "magnetic_order": "ferrimagnetic", "kind_of_order_is_decided_in_this_method": false}, "notes_on_the_results": {"notes": ["The plasma frequency is 3.45 eV in the ab plane and 2.39 along c, with a root mean square of 3.14.", "The resistivity times λ is 16.8 × 10⁻¹⁶ Ω m² in the ab plane and 30.5 along c, with a harmonic mean of 19.7.", "The mean plasma frequency is 2.55 eV for the majority spin and 1.83 eV for the minority spin, which add in squares. In these sums the two spins have 0.32 and 0.18 states per eV and atom, with root-mean-square velocities of 3.89 and 3.67 × 10⁵ m/s. With one relaxation time, the current's spin polarisation is 32%, in favour of the majority spin.", "The remaining notes are on the crystal's structure and ground state.", "The magnetic order is undecided, since the lowest states are too close to rank with confidence. DFT often gives a metal weak moments that the real one lacks, so this one's may not be real."]}, "run_times": {"this_property": ["r²SCAN single point with band energies, 3 runs (6 atoms, 810 k-points, spin-polarised): from 13 s (bands at 75 k-points) to 20 s (bands at 320 k-points) on 16 vCPUs (AMD EPYC), summing to 49 s.", "BoltzTraP2, band interpolation and Boltzmann transport, 2 runs (6 atoms, 9 bands): 4 s (75 irreducible k-points) and 5 s (175 irreducible k-points) on 4 vCPUs (AMD EPYC).", "Together these used 14 vCPU-minutes."]}}